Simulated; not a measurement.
{"formula": "C6H4AgN3O3", "space_group": "P-1", "property": "Bader charges", "method": {"name": "r²SCAN+rVV10, with Bader's analysis of the density", "program": "our DFT code", "known_error": "In our tests on over 100 crystals, our DFT code's and VASP's mean charges of an element differed by 0.01 e in the median, and by about 0.3 e at most, in perchlorates, where our DFT code's match a calculation with all the electrons."}, "notes": ["Sites are numbered by element in the order of the structure's list, and are given only where an element's atoms differ by 0.05 e or more.", "A Bader charge is not an oxidation state: in a salt it's usually smaller, and in an alloy it also counts how the atoms share the space.", "Our own script averages the atoms' charges, and gives any maximum of the density on a bond between two like atoms of a non-metal or metalloid to those atoms.", "The remaining notes are on the crystal's structure and ground state.", "r²SCAN+rVV10 puts Cu's and Ag's filled d levels too high, so such a compound's gap is typically 0.6 to 1.1 eV too narrow, and can close."], "values": {"mean_charges_e": {"Ag": 0.69, "C": 0.94, "O": -1.23, "N": -1.29, "H": 0.31}, "charges_of_unlike_sites_e": {"C1": 0.58, "C2": 1.78, "C3": 0.53, "C4": 0.59, "C5": 1.57, "C6": 0.58, "N1": -1.27, "N2": -1.33, "N3": -1.27, "H1": 0.12, "H2": 0.49, "H3": 0.13, "H4": 0.5}, "mean_basin_volumes_Å3": {"Ag": 18.8, "C": 7.1, "O": 14.7, "N": 14.4, "H": 3.7}}, "structure": {"cell": {"a": 4.945, "b": 6.218, "c": 10.696, "alpha": 85.33, "beta": 87.12, "gamma": 85.49}, "sites": [["Ag", "2i", 0.1689, 0.1727, 0.0357], ["C", "2i", 0.1413, 0.7695, 0.7005], ["C", "2i", 0.2721, 0.676, 0.142], ["C", "2i", 0.3102, 0.8228, 0.7915], ["C", "2i", 0.394, 0.4501, 0.684], ["C", "2i", 0.4595, 0.2575, 0.6096], ["C", "2i", 0.4562, 0.5093, 0.2134], ["O", "2i", 0.0483, 0.6193, 0.112], ["O", "2i", 0.3173, 0.8478, 0.3834], ["O", "2i", 0.3733, 0.853, 0.1108], ["N", "2i", 0.1905, 0.5877, 0.644], ["N", "2i", 0.2664, 0.2147, 0.535], ["N", "2i", 0.4911, 0.3167, 0.1653], ["H", "2i", 0.0295, 0.1203, 0.3276], ["H", "2i", 0.0856, 0.3031, 0.5356], ["H", "2i", 0.293, 0.9817, 0.8273], ["H", "2i", 0.2924, 0.0837, 0.4824]], "relaxed_in": "r²SCAN+rVV10", "starting_structure": "a measured one from the Crystallography Open Database"}, "ground_state": {"method": "r²SCAN+rVV10", "program": "our DFT code", "energy_above_hull_meV_per_atom": 225, "magnetic_order": "none"}, "notes_on_the_results": {"notes": ["The remaining notes are on the crystal's structure and ground state.", "Its volume ends 5% smaller than in the measured structure from which it began. The calculation leaves out thermal and zero-point expansion."]}, "run_times": {"this_property": ["Our DFT code, r²SCAN+rVV10 single point with Bader charges (34 atoms, 120 k-points): 20 s on 16 vCPUs (AMD EPYC)."]}}